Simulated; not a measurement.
{"formula": "Cd2SnO4", "space_group": "Pbam", "property": "an insulator's gap by self-consistent GW, with excitons in the screening", "method": {"name": "QSGW with the vertex, starting from the crystal as relaxed in r²SCAN", "program": "VASP 6.6.1; our DFT code", "as_run": ["QSGW with the vertex, by VASP on top of our DFT code's G₀W₀, on the structure that r²SCAN relaxed in our DFT code, without spin–orbit coupling or phonons. Starting from HSE06, the levels and orbitals are iterated in both G and the screening, first plainly and then with the attraction between electrons and holes in the screening."], "by_quantity": ["band gap, least direct gap: QSGW with the vertex"], "in_general": "Quasiparticle self-consistent GW, with a vertex that adds the attraction between electrons and holes to its screening, and so removes most of plain QSGW's excess. A like method missed measured gaps by 0.3 eV on average over 101 crystals (Großmann and colleagues, 2025). Spin–orbit coupling and phonons, which both narrow gaps, are left out. Our DFT code calculates the first step and VASP the further cycles. Our own scripts extrapolate the first step in plane waves and k-points, add the cycles' change, corrected for their coarse mesh, and interpolate onto denser bands.", "caveats": ["The vertex's step is from 8 k-points, with 62 filled bands and 20 empty ones. The numerical error is about ±0.24 eV, its largest part from the vertex's bands and cycles."]}, "notes": ["QSGW with the vertex, by VASP on top of our DFT code's G₀W₀, on the structure that r²SCAN relaxed in our DFT code, without spin–orbit coupling or phonons. Starting from HSE06, the levels and orbitals are iterated in both G and the screening, first plainly and then with the attraction between electrons and holes in the screening.", "The attraction between electrons and holes makes the electrons screen more strongly, and that is what narrows the gap."], "structure": {"cell": {"a": 5.586, "b": 9.935, "c": 3.2}, "sites": [["Cd", "4g", 0.06, 0.3233, 0], ["Sn", "2b", 0, 0, 0.5], ["O", "4g", 0.2343, 0.0408, 0], ["O", "4h", 0.1361, 0.8082, 0.5]], "relaxed_in": "r²SCAN", "starting_structure": "a measured one from the Crystallography Open Database"}, "values": {"band_gap_by_QSGW_with_the_vertex_in_eV": 3.03, "least_direct_gap_by_QSGW_with_the_vertex_in_eV": 3.07}, "notes_on_the_results": {"notes": ["Band gap by QSGW with the vertex: 3.03 eV, indirect, from the zone-boundary point k = (0, 0, 0.5) to Γ. The least direct gap is 3.07 eV, at Γ. Other k-points, in another valley or along a flat band, lie so near an edge in energy that whether the gap is direct is too close to tell. Taken at face value, the valence band is 0.01 eV lower at the zone-boundary point k = (0, 0.5, 0) than at the zone-boundary point k = (0, 0, 0.5). Here k is in the reciprocal axes of the conventional cell.", "Between the two edge states HSE06 gives a gap of 2.05 eV, one step of GW from it gives 2.65, QSGW gives 3.36 and QSGW with the vertex gives 3.03.", "Spin–orbit coupling changes r²SCAN's gap by under 0.02 eV, which isn't included."], "on_the_method": {"uncertainty_of_the_calculation": {"band gap": "0.24 eV"}}}, "run_times": {"this_calculation": ["Our DFT code, G₀W₀@HSE06 quasiparticle energies with their ground state, 2 runs (14 atoms, 481 bands, 100 eV screening cutoff): 40 s (30 k-points) and 47 s (64 k-points) on 16 vCPUs.", "Our DFT code, G₀W₀@r²SCAN quasiparticle energies with their ground state, 3 runs (14 atoms, 4 k-points): from 14 s (481 bands, 100 eV screening cutoff) to 46 s (941 bands, 165 eV screening cutoff) on 4 vCPUs (AMD EPYC), summing to 91 s.", "Our DFT code, G₀W₀@r²SCAN quasiparticle energies with their ground state (14 atoms, 4 k-points, 1,777 bands, 260 eV screening cutoff): 35 s on 16 vCPUs (AMD EPYC).", "Our DFT code, r²SCAN single point with band energies, 2 runs (14 atoms, 60 k-points): 6 s (bands at 24 k-points) and 7 s (bands at 1 k-point) on 4 vCPUs.", "Our DFT code, r²SCAN+SOC single point with band energies (14 atoms, 60 k-points, with a search for the band edges over many further k-points): 24 s on 16 vCPUs (Intel Xeon)."]}}